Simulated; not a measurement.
{"formula": "LiSO3F", "space_group": "C2/m", "property": "lattice thermal conductivity", "of": {"temperature_K": 300}, "method": {"name": "the phonons' Boltzmann equation with three-phonon, four-phonon and isotope scattering, and wave-like tunnelling between branches, on forces from r²SCAN+rVV10", "program": "The DFT code, phono3py 4.13 and FourPhonon 1.3, with our own scripts for the force constants", "known_error": "In our tests near 300 K, some in PBEsol, crystals that were too anharmonic for this method or had imaginary modes came out at 0.3 to 4 times the measured value."}, "notes": ["An element's sites are numbered in the order in which the structure lists them.", "Wavevectors q are in the reciprocal axes of the conventional cell.", "The remaining notes are on the crystal's structure and ground state.", "The gap in r²SCAN+rVV10 is typically 20 to 30% too narrow, by our tests."], "caution": "Some of these results are doubtful; see the notes after them.", "structure": {"cell": {"a": 8.436, "b": 7.458, "c": 4.649, "beta": 92.42}, "sites": [["Li", "4g", 0, 0.1929, 0], ["S", "4i", 0.2915, 0, 0.2948], ["O", "4i", 0.1248, 0, 0.1994], ["O", "8j", 0.1267, 0.3361, 0.7642], ["F", "4i", 0.2839, 0, 0.6321]], "relaxed_in": "r²SCAN+rVV10", "starting_structure": "a measured one from the Crystallography Open Database"}, "values": {"conductivity_W_per_m_K": null}, "ground_state": {"method": "r²SCAN+rVV10", "program": "dft", "energy_above_hull_meV_per_atom": 0, "magnetic_order": "none"}, "notes_on_the_results": {"notes": ["The conductivity isn't settled, since the calculation gives its phonons a mean width of 20.1% of their frequencies, counting none as over 100%, which is too wide for the method, whose limit is 8%. That width may be the method's error, since the crystal has stiff bonds, with phonons up to 1410 cm⁻¹, and where such bonds swing, as in a molecular ion, this method can overstate four-phonon scattering. Without four-phonon scattering, whose calculated rates are unsure once they are so high, the mean width would be 4.3%. The fitted force constants give no imaginary phonon.", "Much of the heat would pass by tunnelling between modes, which this method overestimates in a crystal of weakly bound layers, chains or molecules. The solution itself came to 1.04 W/(m K), as a mean over directions. That and the figures below may be far off, and count as no values. In our tests, crystals that were too anharmonic mostly came out at 0.4 to 0.9 times their measured conductivities, but CuI at 4 times. The force constants were fitted to the forces in 118 randomly displaced supercells, with Born charges found by perturbation theory with r²SCAN.", "By direction, the solution came to 1.17 W/(m K) along a, 1.20 along b and 0.76 along c. The lowest isn't settled, since much of it is tunnelling between modes, which this method overestimates across weakly bound layers or chains.", "The heat capacity is 2.23 MJ/(m³ K). In displacements as large as classical thermal motion's, the cubic forces are 13% of the harmonic ones. The strongest bonds set that figure, which says little of a loosely held atom. Over all the modes, most of which carry little heat, the phonons' widths are on average 20.1% of their frequencies, and would be 4.3% without four-phonon scattering. Four-phonon collisions make 47% of the scattering of those that carry the heat.", "Half of the heat is carried by phonons below 55 cm⁻¹, and nine tenths below 461, in a spectrum that reaches 1410 and whose widest gap runs from 841 to 1098. Half is carried by free paths of over 1.5 nm, in modes that hold 2.3% of the heat capacity. Half is carried by phonons that are faster than 2.1 km/s, and half by those that live longer than 0.74 ps. These medians follow whichever modes still carry the heat, so more scattering can raise them.", "By frequency, in steps of 100 cm⁻¹ from zero, the shares of the heat are 68, 7, 0, 9, 8, 2 and 1%, with 5% above 700. By branch, counted from the lowest at each wavevector, the first 6 carry 23, 27, 8, 7, 4 and 1%, and the other 30 together 30%.", "These are the 8 modes with the largest shares of the heat on this mesh of 770 wavevectors, each with its number of equivalent wavevectors, its frequency, speed and lifetime, and their joint share: branch 2 at q = (1/5, 0, −1/11), ×2, 23 cm⁻¹, 4.0 km/s, 6.1 ps, 3.0%; branch 2 at q = (1/5, 1/7, 0), ×4, 31 cm⁻¹, 3.2 km/s, 4.3 ps, 2.5%; branch 1 at q = (0, 1/7, 1/11), ×4, 17 cm⁻¹, 3.4 km/s, 3.4 ps, 2.1%; branch 2 at q = (1/5, 0, 0), ×2, 16 cm⁻¹, 2.6 km/s, 7.8 ps, 2.0%; branch 2 at q = (0, 1/7, 0), ×2, 13 cm⁻¹, 2.2 km/s, 13 ps, 1.8%; branch 2 at q = (1/5, 2/7, 0), ×4, 37 cm⁻¹, 3.6 km/s, 2.8 ps, 1.6%; branch 1 at q = (1/5, 1/7, −1/11), ×4, 13 cm⁻¹, 2.5 km/s, 4.6 ps, 1.5%; branch 2 at q = (1/5, 1/7, −1/11), ×4, 28 cm⁻¹, 2.3 km/s, 5.0 ps, 1.4%. The modes nearest Γ also stand for the longer waves that the mesh misses, so their shares, and those of the lowest frequencies, depend on the mesh. The four-phonon rates are sampled at random, so the lifetime and share of a mode that is scattered mostly that way can be far off.", "It would be 80% higher without four-phonon scattering, 1% higher with one isotope of each element, and the same by relaxation times, which treat every collision as resisting the flow. Tunnelling between modes gives 60% of it, or 0.63 W/(m K), which is left out of the shares of the heat above. Our own correction for the longest sound waves, which phono3py's mesh samples poorly, gives 4% of the conductivity. In grains of 100 nm, whose walls scatter every phonon, it is 1.02 W/(m K), or 98% as much. That includes 0.63 W/(m K) of tunnelling, which was calculated again with the walls' scattering added to the modes' widths. Of the heat in those grains, tunnelling aside, half is carried below 58 cm⁻¹ and nine tenths below 468, and the lowest three branches carry 56%. Tunnelling isn't calculated again for the mean values without four-phonon scattering and with one isotope of each element, but is held at 0.63 W/(m K).", "By the fitted force constants, the lowest optical mode at Γ is 22 cm⁻¹, with 72% of its kinetic energy on O (72% on O2) and 24% on F; and the lowest mode of the waves that double the cell, at q = (1, 0, 1/2), is 25 cm⁻¹, with 63% of its kinetic energy on O (61% on O2) and 33% on F. Under 40 cm⁻¹ the fit can be off by tens of cm⁻¹, and can hide a weak instability. A mode can be low because its atoms are heavy, so these shares needn't show which atom is held most loosely.", "At 300 K its phonons are strongly damped. Heat then also shifts their frequencies, which is left out, and can change the value by a third or more. The widths and the four-phonon share may be too high, and the conductivity too low, since the crystal has stiff bonds, with phonons up to 1410 cm⁻¹, and where such bonds swing, as in a molecular ion, this method can overstate four-phonon scattering.", "In its harmonic spectrum, by frozen waves, a mode at Γ or on the zone's boundary is too soft, beside the calculation's noise, to be sure of its frequency or that it's real.", "The remaining notes are on the crystal's structure and ground state.", "Its volume ends 10% smaller and its cell's c ends 7% shorter than in the measured structure from which it began. The calculation leaves out thermal and zero-point expansion."]}, "run_times": {"this_property": ["Drawing of randomly displaced supercells: 2 s on 4 vCPUs (AMD EPYC).", "r²SCAN+rVV10 single point, 98 runs: from 5 s (36 atoms, 12 k-points) to 10 s (60 atoms, 6 k-points) on 16 vCPUs (AMD EPYC), summing to 13 min.", "r²SCAN+rVV10 single point, 24 runs: from 11 s (36 atoms, 2×2×2 k-mesh) to 16 s (48 atoms, 6 k-points) on 4 vCPUs (AMD EPYC), summing to 5.2 min.", "r²SCAN DFPT permittivity and Born charges with their ground state (12 atoms, 64 k-points, further k-points of its own for the field's response): 10 s on 16 vCPUs (AMD EPYC).", "phono3py and FourPhonon, phonon Boltzmann transport with three-phonon scattering and randomly sampled four-phonon processes, after a fit of force constants to given forces (12 atoms, 770 three-phonon q-points): 6.8 min on 16 vCPUs (AMD EPYC).", "Together these used 5.6 vCPU-hours."]}}